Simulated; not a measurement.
{"formula": "Sr3SnS4", "space_group": "I4/mmm", "property": "band gap", "method": {"name": "HSE06, without phonons or spin–orbit coupling, but for the values that name the coupling", "program": "dft", "known_error": "In our tests on 150 semiconductors to which it gave 1 to 4 eV, HSE06 missed the measured gap by 0.3 eV on average, and was up to about 1 eV too narrow in ionic ones."}, "notes": ["The change that spin–orbit coupling makes to the gap is from HSE06 made self-consistent with it.", "In our tests on 16 gaps under 4 eV, HSE06 with the coupling was 0.2 eV narrower than measured on average, and it can be 1 eV narrower in an ionic crystal.", "Coordinates of k are in the reciprocal axes of the conventional cell."], "values": {"band_gap_eV": 1.41, "gap_type": "indirect", "valence_top_at": "zone-boundary point k = (0.5, 0.5, 0.5)", "conduction_bottom_at": "zone-boundary point k = (0.5, 0.5, 0)", "least_direct_gap_eV": 1.46, "least_direct_gap_at": "zone-boundary point k = (0.5, 0.5, 0)", "band_gap_with_spin_orbit_eV": 1.31, "least_direct_gap_with_spin_orbit_eV": 1.34}, "structure": {"cell": {"a": 5.963, "c": 11.948}, "sites": [["Sr", "2a", 0, 0, 0], ["Sr", "4d", 0, 0.5, 0.25], ["Sn", "2b", 0, 0, 0.5], ["S", "4c", 0, 0.5, 0], ["S", "4e", 0, 0, 0.2518]], "relaxed_in": "r²SCAN+rVV10", "starting_structure": "a calculated one from the Alexandria database"}, "ground_state": {"method": "r²SCAN+rVV10", "program": "dft", "energy_above_hull_meV_per_atom": 32, "band_gap_eV": 1.13, "band_gap_with_spin_orbit_eV": 1.03, "magnetic_order": "none"}, "notes_on_the_results": {"notes": ["At their nearest, the two edges' k-points lie 0.26 Å⁻¹ apart."]}, "run_times": {"this_property": ["HSE06 single point with band energies, 2 runs (8 atoms): 9 s (16 k-points, bands at 1 k-point) and 21 s (75 k-points, bands at 4 k-points) on 16 vCPUs (AMD EPYC).", "HSE06+SOC single point with band energies (8 atoms, 16 k-points, bands at 1 k-point): 43 s on 16 vCPUs (AMD EPYC).", "Together these used 19 vCPU-minutes."]}}